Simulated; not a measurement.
{"formula": "Li3AmAs2", "space_group": "P-3m1", "property": "band gap", "method": {"name": "HSE06, without phonons or spin–orbit coupling", "program": "dft", "known_error": "In our tests HSE06 closed several narrow gaps, of up to 0.3 eV, and an optical one of 0.75 eV. A zero can also be false where the real crystal has a lower symmetry."}, "notes": ["The run keeps the crystal's symmetry, so it could miss a gap that needs orbitals or charges to order.", "The remaining notes are on the crystal's structure and ground state.", "Nearly all the compounds of Am from which the hull is built are copies of like elements' compounds, so a missing competing phase is likelier than usual.", "A partly filled 5f shell has several states in r²SCAN, and a calculation can end in one that is up to 0.1 eV per atom above the lowest, with another gap and another ranking of the magnetic orders. In our tests, r²SCAN's volumes for metals with moments on americium ran from 4 to 15% too large. In our tests against measurement, r²SCAN bound trivalent americium too weakly, by about 0.8 eV for each Am atom, and tetravalent by 0.4. So it can make americium divalent where it really isn't.", "The ground state's moments on americium are the spins alone, without the orbital moments that spin–orbit coupling brings. In trivalent americium, the usual kind, the orbital moment cancels the spin, so americium may really have no moment.", "DFT can miss strong correlation in the 5f bands of americium, so the real states at the Fermi level may be quite different.", "r²SCAN can give a metal moments that are too large, or that the real one lacks, and can choose the wrong order."], "structure": {"cell": {"a": 4.285, "c": 6.864}, "sites": [["Li", "1a", 0, 0, 0], ["Li", "2d", "1/3", "2/3", 0.1454], ["Am", "1b", 0, 0, 0.5], ["As", "2d", "1/3", "2/3", 0.754]], "relaxed_in": "r²SCAN", "starting_structure": "a guess, made by putting other elements into another crystal's structure, with its cell estimated from like compounds, by learned potentials and a fit to DFT's volumes"}, "values": {"band_gap_eV": 0.0}, "ground_state": {"method": "r²SCAN", "program": "dft", "energy_above_hull_meV_per_atom": 0, "band_gap_eV": 0.0, "band_gap_with_spin_orbit_eV": 0.0, "magnetic_order": "antiferromagnetic"}, "notes_on_the_results": {"notes": ["The bands touch, cross or nearly do, so any gap is under 0.05 eV.", "The band edges aren't followed once the gap has closed, so how far the bands overlap or have crossed is unknown."]}, "run_times": {"this_property": ["HSE06 single point with band energies, 2 runs (12 atoms, 98 k-points, bands at 6 k-points, spin-polarised): 9.0 to 9.5 min each on 16 vCPUs.", "PBEsol+U single point, 3 runs (12 atoms, 36 k-points, spin-polarised): 8 to 9 s each on 4 vCPUs (Intel Xeon), summing to 26 s.", "PBEsol+U search for the lowest filling of the orbitals (12 atoms, 36 k-points, spin-polarised, light settings): 8 s on 4 vCPUs (Intel Xeon).", "Together these used 5.0 vCPU-hours."]}}